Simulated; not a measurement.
{"series": "Guests making the same hops into vacancies of amorphous Ta₃₉Al₁₄N₄₇, in which only the guest changes", "guest": "K", "host": "amorphous Ta₃₉Al₁₄N₄₇", "what": "One K atom on a site of Ta, hopping into a vacancy of that site's element beside it. A real glass needn't diffuse by vacancies, which can close up, above all when it's warm.", "method": "Plane-wave PAW DFT in our DFT code, in neutral cells at the host's own lattice, with a Gaussian smearing of 0.1 eV and no vibrational terms. r²SCAN relaxed the atoms to about 0.025 eV/Å, and ran climbing-image elastic bands to 0.06, at the one k-point (¼, ¼, ¼) and without the program's default test that a top has only one unstable direction. Its energies are single points with a search for lower electronic states, on a shifted 2×2×2 mesh, with a smooth cutoff centred on 510 eV, and are extrapolated to no smearing. PBEsol and RPBE have the same structures, scaled to the host's volume in that functional, with no relaxation or search of their own, so a very low barrier can come out negative. They start from r²SCAN's state, or for a foreign guest from V to Ni afresh, with a moment on it.", "search": "The learned potential PET-MAD-S 1.6 tried 24 random vacancies, each with up to three of its nearest like atoms. 22 stayed open at both ends of a hop with a barrier, and each took its easiest such hop. r²SCAN ran 12 of them for the host's own atom, and these are among those that it confirmed. So they aren't a fair sample of all its sites, and probably favour that atom over a guest. A guest starts from that atom's band. The potential also relaxed three bowed paths for it, and r²SCAN ran the lowest that went another way, if that was about as low. Other neighbours' hops, and the vacancy's way back round the guest, weren't tried.", "definitions": "The substitution energy is that of exchanging a host atom for the guest, with both elements as reservoirs. It and the binding count from any lower state to which the host relaxed once its atom was put back (host_settled_by_eV). A vacancy's formation energy is against its own element too. The binding is positive where the guest makes the vacancy cheaper to form. The barrier is the path's top over its start. The activation over the host's own atom is the guest's barrier, less that atom's on the same hop and less the binding. An element's reference is its crystal, relaxed in each functional: body-centred cubic K; body-centred cubic Ta. A rate is (kT/h) exp(−barrier/kT), with that prefactor assumed, for a guest that is already at the start. It ignores the hop back, and so is no rate of diffusion. Neighbours lie within 0.45 Å of the sum of the two covalent radii. Charges and volumes are Bader's, and are null where the program warned of unstable basins at or beside the guest, and for Be, whose charges proved erratic. Moments are Hirshfeld's, and in a host that is otherwise no magnet a small one on the cell alone may be an artefact. atoms_near lists those within 3.6 Å of the guest, by their x, y and z from it in Å. band is at the one k-point, and gives each image's distance of the guest from its start in Å, and its energy in eV. Of the other bands, an unfinished one was usually stopped as too high, so its top is no saddle, and one to no well ends under 0.05 eV below its top. band's_warnings are the program's own codes. estimated_change_at_a_relaxed_volume_eV comes from the pressures and the bulk modulus, and isn't included in any value.", "lab_check": "This sort of host hasn't been checked. In metallic glasses, changes between guests in the main method's mean activation over the host's own atom missed those in measured activation energies of diffusion by 105% of their size.", "known_errors": "Sites differ, and one guest's barriers in one host scatter by a median 60% of their mean. A missed path leaves a barrier too high. Twice as many bowed paths from another seed moved 48 barriers by a mean of 0.000 eV (0.0% of their mean size). Going from the one k-point to the mesh moved 1309 barriers of voids and vacancies by a mean of 0.05 eV (5% of their mean size), and a 3×3×3 mesh then moved 16 voids' barriers by a mean of 0.02 eV (1% of their mean size). VASP's r²SCAN, on the same structures, differed from 23 barriers by a mean of 0.005 eV (0.5% of their mean size). The test of a top's order left 13 voids' barriers unchanged, 12 of them in metallic glasses. Three more, in trial cells of nitrides, gave no comparison, as the repeat found a lower start. No larger cell was tried.", "the_host": {"cells": "3 periodic cells with no surface, chosen from four or five for a low energy and no strong Bragg peak, though so small a cell can be partly ordered or demixed. Learned potentials quenched them from the melt (NEP89, under 1 GPa, at about 500 and 600 K/ps; PET-MAD-S 1.6 at about 200 K/ps), with springs to keep hot anions from pairing. The learned PET-MAD-S 1.6 annealed each briefly and kept whichever of 430 or more local disturbances, swaps of unlike atoms among them, lowered it, and r²SCAN relaxed it to about zero stress. Such a glass can still settle further, and a deposited film can be more porous, less pure or crystalline.", "atoms_in_a_cell": {"Al": 16, "N": 52, "Ta": 44}, "in_r²SCAN_without_spin": {"density_g_cm3": 11.05, "one_cell's_rough_bulk_modulus_GPa": 220, "states_at_the_Fermi_level_per_eV_and_atom": 0.23}}, "over_the_hops": {"on_Ta_sites": {"substitution_energy_eV": {"count": 4, "mean": {"r²SCAN": 3.11, "PBEsol": 3.34, "RPBE": 3.27}, "r²SCAN's_range": [0.75, 4.8], "r²SCAN's_standard_error": 0.88, "methods'_agreement_beyond_0.05_eV": {"on_each_member's_sign": {"agree": 4, "disagree": 0}, "on_each_pair's_order": {"agree": 6, "disagree": 0}}}, "activation_over_the_host's_own_atom_eV": {"count": 2, "mean": {"PBEsol": -1.06, "RPBE": -0.84}, "r²SCAN's_range": [-1.98], "r²SCAN's_standard_error": 1.26, "methods'_agreement_beyond_0.05_eV": {"on_each_member's_sign": {"agree": 1, "disagree": 0, "too_close_to_tell": 1}, "on_each_pair's_order": {"agree": 1, "disagree": 0}}}}}, "hops": [{"hop": 1, "cell": 1, "between_sites_of": "Ta", "no_binding": "The guest's places with and without the vacancy are 1.1 Å apart, so the difference between two sites might count as binding.", "doubts": ["At the start, the guest lies over 1 Å from its place in the hop of the host's own atom."], "substitution_energy_eV": {"r²SCAN": 4.03, "PBEsol": 4.14, "RPBE": 4.19}, "barrier_of_the_host's_own_atom_eV": {"r²SCAN": 1.95, "PBEsol": 1.96, "RPBE": 1.94}, "vacancy's_formation_energy_with_no_guest_eV": {"r²SCAN": 3.14, "PBEsol": 3.39, "RPBE": 2.72}, "in_r²SCAN": {"with_no_vacancy": {"distance_from_the_site_Å": 0.3, "neighbours": {"Al": {"count": 1, "shortest_Å": 3.2, "mean_Å": 3.2}, "N": {"count": 4, "shortest_Å": 2.46, "mean_Å": 2.58}, "Ta": {"count": 11, "shortest_Å": 3.02, "mean_Å": 3.21}}, "charge_e": 0.59, "volume_Å³": 14.0, "moment_μB": 0.0}, "at_the_start": {"neighbours": {"Al": {"count": 1, "shortest_Å": 2.75, "mean_Å": 2.75}, "N": {"count": 5, "shortest_Å": 2.45, "mean_Å": 2.72}, "Ta": {"count": 11, "shortest_Å": 2.91, "mean_Å": 3.55}}, "charge_e": 0.7, "volume_Å³": 15.6, "moment_μB": 0.0, "atoms_near": "N 1.17 -1.17 -1.81; N -2.00 -0.44 1.52; N -1.68 -1.83 -1.15; Al 0.99 0.49 -2.52; Ta -1.65 1.51 1.86; N -0.70 1.10 -2.61; N 1.88 -1.88 1.19; N 2.16 1.70 -1.74; Ta -2.38 -2.19 0.67; Ta 1.08 1.31 2.88; N 2.54 1.73 1.31; Ta -0.12 -2.65 -2.06; Ta 2.59 -2.08 -0.67; Ta 0.63 3.21 0.95"}, "at_the_top": {"neighbours": {"Al": {"count": 2, "shortest_Å": 2.73, "mean_Å": 3.08}, "N": {"count": 4, "shortest_Å": 2.49, "mean_Å": 2.52}, "Ta": {"count": 10, "shortest_Å": 2.8, "mean_Å": 3.59}}, "charge_e": null, "moment_μB": 0.0, "atoms_near": "N -1.24 -0.75 2.02; N -1.01 -2.20 -0.70; N 0.21 0.94 -2.34; N 1.81 -1.37 -1.16; Al 1.84 0.22 -2.01; Ta -0.84 1.21 2.38; Ta -1.64 -2.50 1.15; Ta 0.64 -2.92 -1.57; Ta -0.10 2.79 -1.94; Ta 1.48 2.75 1.42; Al -2.20 -1.68 -2.04; N -3.50 0.08 0.05; N 2.97 1.47 -1.25"}, "moving_most_across_the_top": "the guest", "at_the_end": {"neighbours": {"Al": {"count": 3, "shortest_Å": 3.01, "mean_Å": 3.17}, "N": {"count": 5, "shortest_Å": 2.49, "mean_Å": 2.65}, "Ta": {"count": 9, "shortest_Å": 2.83, "mean_Å": 3.43}}, "charge_e": 0.67, "volume_Å³": 14.9, "moment_μB": 0.0}, "jump_Å": 1.82, "neighbours_left_behind": 7, "other_atoms_that_moved_over_1_Å": [], "band": [[0.0, 0.0], [0.2, 0.03], [0.5, 0.12], [0.7, 0.19], [0.9, 0.22], [1.2, 0.2], [1.6, 0.09], [1.8, 0.05]], "moved_with_spin": false, "rise_in_the_cell's_pressure_from_start_to_top_GPa": 0.03, "estimated_change_at_a_relaxed_volume_eV": {"barrier": 0.0}}}, {"hop": 2, "cell": 1, "between_sites_of": "Ta", "no_barrier": "From both sites the guest relaxed to within 1 Å of one place, so it makes no hop between them.", "no_binding": "The guest's places with and without the vacancy are 2.4 Å apart, so the difference between two sites would count as binding.", "doubts": ["At the start, the guest lies over 1 Å from its place in the hop of the host's own atom."], "substitution_energy_eV": {"r²SCAN": 2.88, "PBEsol": 3.21, "RPBE": 3.09}, "barrier_of_the_host's_own_atom_eV": {"r²SCAN": 0.77, "PBEsol": 0.67, "RPBE": 0.74}, "vacancy's_formation_energy_with_no_guest_eV": {"r²SCAN": 3.38, "PBEsol": 4.07, "RPBE": 2.87}, "in_r²SCAN": {"with_no_vacancy": {"distance_from_the_site_Å": 0.3, "neighbours": {"Al": {"count": 2, "shortest_Å": 2.95, "mean_Å": 2.96}, "N": {"count": 6, "shortest_Å": 2.33, "mean_Å": 2.6}, "Ta": {"count": 9, "shortest_Å": 2.89, "mean_Å": 3.36}}, "charge_e": 0.64, "volume_Å³": 13.4, "moment_μB": 0.0}, "at_the_start": {"neighbours": {"Al": {"count": 2, "shortest_Å": 2.89, "mean_Å": 2.97}, "N": {"count": 7, "shortest_Å": 2.47, "mean_Å": 2.68}, "Ta": {"count": 9, "shortest_Å": 3.17, "mean_Å": 3.49}}, "charge_e": 0.73, "volume_Å³": 14.4, "moment_μB": 0.0, "atoms_near": "N -1.52 -1.20 -1.54; N 2.48 -0.48 0.18; N -1.20 1.33 1.89; N -1.59 1.68 -1.23; N 0.86 0.23 -2.61; N -1.56 -1.91 1.45; Al 0.01 -1.36 -2.55; N 1.51 2.50 -0.04; Al 2.05 -2.27 -0.09; Ta 0.62 2.55 1.78; Ta -2.38 2.12 0.53; N 0.84 -2.73 -1.54; N 1.39 -2.34 1.77; Ta 2.34 -0.43 2.25; Ta -2.70 0.22 -2.05; Ta 3.11 1.36 -0.08; Ta -2.56 -2.26 -0.21; N 1.31 1.14 3.07"}}}, {"hop": 3, "cell": 2, "between_sites_of": "Ta", "left_the_site": "With no vacancy beside it, the guest slid 1.4 Å off the site.", "doubts": ["Some of these results are doubtful; see the notes after them."], "substitution_energy_eV": {"r²SCAN": 0.75, "PBEsol": 1.21, "RPBE": 0.97}, "barrier_of_the_host's_own_atom_eV": {"r²SCAN": 1.05, "PBEsol": 1.41, "RPBE": 1.13}, "vacancy's_formation_energy_with_no_guest_eV": {"r²SCAN": 2.57, "PBEsol": 2.83, "RPBE": 1.99}, "in_r²SCAN": {"with_no_vacancy": {"distance_from_the_site_Å": 1.4, "neighbours": {"Al": {"count": 3, "shortest_Å": 2.94, "mean_Å": 3.09}, "N": {"count": 6, "shortest_Å": 2.45, "mean_Å": 2.71}, "Ta": {"count": 10, "shortest_Å": 2.94, "mean_Å": 3.7}}, "charge_e": 0.75, "volume_Å³": 15.8, "moment_μB": 0.0}, "at_the_start": {"neighbours": {"Al": {"count": 3, "shortest_Å": 3.18, "mean_Å": 3.33}, "N": {"count": 6, "shortest_Å": 2.35, "mean_Å": 2.76}, "Ta": {"count": 7, "shortest_Å": 3.0, "mean_Å": 3.53}}, "charge_e": 0.77, "volume_Å³": 16.4, "moment_μB": 0.0, "atoms_near": "N 1.73 -1.10 1.14; N -0.29 1.59 1.92; N -1.96 1.35 -0.99; N 0.62 -0.01 -2.87; Ta -1.46 0.26 -2.61; N -1.25 -1.84 -2.12; N 0.55 2.92 -0.93; Al 0.94 -2.73 1.34; Al -2.08 -2.62 -0.55; Al -3.36 0.55 -0.13; N -0.89 -3.16 0.93; Ta 0.59 3.19 1.25; Ta 2.66 -0.44 -2.27; N 2.74 1.55 -1.61; N -3.31 -1.29 0.06"}, "at_the_top": {"neighbours": {"Al": {"count": 3, "shortest_Å": 3.09, "mean_Å": 3.21}, "N": {"count": 5, "shortest_Å": 2.35, "mean_Å": 2.7}, "Ta": {"count": 8, "shortest_Å": 3.02, "mean_Å": 3.66}}, "charge_e": 0.77, "volume_Å³": 16.4, "moment_μB": 0.0, "atoms_near": "N 1.89 -0.97 1.01; N -0.11 1.75 1.82; N -1.77 1.47 -1.13; Ta -1.26 0.36 -2.72; N 0.77 0.11 -2.92; N -1.09 -1.72 -2.24; Al 1.12 -2.61 1.22; N -0.72 -3.04 0.82; Al -1.91 -2.53 -0.69; Al -3.20 0.65 -0.31; N -3.12 -1.19 -0.06; Ta -1.14 0.98 3.13; N 0.70 3.22 -1.14; N -1.41 -1.23 2.96; Ta 0.78 3.34 1.08"}, "moving_most_across_the_top": "N, 5.0 Å from the guest", "at_the_end": {"neighbours": {"Al": {"count": 2, "shortest_Å": 3.26, "mean_Å": 3.4}, "N": {"count": 6, "shortest_Å": 2.47, "mean_Å": 2.83}, "Ta": {"count": 7, "shortest_Å": 3.06, "mean_Å": 3.52}}, "charge_e": 0.79, "volume_Å³": 18.0, "moment_μB": 0.0}, "jump_Å": 2.35, "neighbours_left_behind": 10, "other_atoms_that_moved_over_1_Å": ["N 1.9"], "band": [[0.0, 0.0], [0.2, 0.13], [0.2, -0.49], [0.5], [0.6, -0.65], [0.5, -1.17], [0.5, -1.65], [0.9, -1.68], [1.7, -1.47], [2.4, -1.61]], "band's_warnings": ["neb_end_point"], "other_bands'_tops_eV": ["0.13"], "moved_with_spin": false, "rise_in_the_cell's_pressure_from_start_to_top_GPa": -0.41, "estimated_change_at_a_relaxed_volume_eV": {"barrier": 0.01}}, "notes_on_the_results": {"doubts": ["The motion across the top is chiefly that of other atoms, so the barrier of the hopping atom's own step may differ.", "At the start, a host atom lies over 1 Å from its place in the hop of the host's own atom.", "At the end, the guest lies over 1 Å from its place in the hop of the host's own atom."]}}, {"hop": 4, "cell": 3, "between_sites_of": "Ta", "substitution_energy_eV": {"r²SCAN": 4.8, "PBEsol": 4.81, "RPBE": 4.85}, "activation_over_the_host's_own_atom_eV": {"r²SCAN": -1.98, "PBEsol": -2.13, "RPBE": -1.95}, "barrier_of_the_host's_own_atom_eV": {"r²SCAN": 2.09, "PBEsol": 2.01, "RPBE": 1.96}, "vacancy's_formation_energy_with_no_guest_eV": {"r²SCAN": 1.34, "PBEsol": 1.52, "RPBE": 1.1}, "in_r²SCAN": {"with_no_vacancy": {"distance_from_the_site_Å": 0.2, "neighbours": {"Al": {"count": 1, "shortest_Å": 3.32, "mean_Å": 3.32}, "N": {"count": 5, "shortest_Å": 2.32, "mean_Å": 2.53}, "Ta": {"count": 10, "shortest_Å": 2.92, "mean_Å": 3.25}}, "charge_e": 0.59, "volume_Å³": 13.3, "moment_μB": 0.0}, "at_the_start": {"neighbours": {"Al": {"count": 1, "shortest_Å": 3.65, "mean_Å": 3.65}, "N": {"count": 5, "shortest_Å": 2.42, "mean_Å": 2.59}, "Ta": {"count": 10, "shortest_Å": 2.72, "mean_Å": 3.4}}, "charge_e": null, "moment_μB": 0.0, "atoms_near": "N -1.21 -1.69 1.24; N 0.06 1.93 1.53; N 1.87 0.05 -1.64; N 0.47 -2.18 -1.23; Ta -1.83 1.75 1.00; N -2.78 0.77 -0.86; Ta 0.51 -0.97 -2.87; Ta 2.44 -1.88 -0.60; Ta -1.36 1.41 -2.52; Ta -0.28 -3.22 0.33; Ta 1.82 1.59 2.45; Ta 2.59 -0.83 2.26; N -1.66 -0.82 -3.03; N -3.00 0.34 1.91"}, "at_the_top": {"neighbours": {"Al": {"count": 2, "shortest_Å": 3.31, "mean_Å": 3.34}, "N": {"count": 3, "shortest_Å": 2.32, "mean_Å": 2.55}, "Ta": {"count": 10, "shortest_Å": 2.87, "mean_Å": 3.42}}, "charge_e": null, "moment_μB": 0.0, "atoms_near": "N -0.68 0.40 2.18; N 1.39 -1.22 -1.49; Ta -2.49 0.22 1.40; N 2.54 1.00 1.16; Ta -1.98 0.12 -2.30; Ta 3.02 -0.51 -0.37; Ta 1.33 0.37 -2.79; Ta 1.22 0.36 2.89; Al -2.09 2.55 -0.23; Ta -0.07 -2.16 -2.58; Al 0.03 2.63 -2.13; N -0.10 -3.29 -0.91; N -3.38 -0.51 -0.52; N -1.81 -2.67 1.51; Ta 1.86 -3.03 -0.31"}, "moving_most_across_the_top": "the guest", "at_the_end": {"neighbours": {"Al": {"count": 2, "shortest_Å": 2.94, "mean_Å": 2.98}, "N": {"count": 3, "shortest_Å": 2.36, "mean_Å": 2.51}, "Ta": {"count": 10, "shortest_Å": 2.98, "mean_Å": 3.36}}, "charge_e": 0.6, "volume_Å³": 14.5, "moment_μB": 0.0}, "jump_Å": 2.44, "neighbours_left_behind": 8, "other_atoms_that_moved_over_1_Å": [], "band": [[0.0, 0.0], [0.1, 0.04], [0.2, 0.16], [0.5, 0.46], [0.8, 0.86], [1.0, 1.1], [1.4, 1.23], [1.7, 1.13], [2.0, 1.01], [2.3, 0.88], [2.4, 0.85]], "moved_with_spin": false, "rise_in_the_cell's_pressure_from_start_to_top_GPa": -0.31, "estimated_change_at_a_relaxed_volume_eV": {"barrier": 0.01}}}], "run_times": ["r²SCAN relaxations and elastic bands in our DFT code, for a hop into a vacancy, 4 runs (111 atoms): 35 to 70 s each on one H200.", "searches for lower electronic states, and single points in r²SCAN, PBEsol and RPBE, in our DFT code, 7 runs (111 to 112 atoms): 40 to 117 s each on one H200.", "a search for paths on the learned potential PET-MAD-S 1.6, 4 runs (111 atoms): 70 to 755 s each on 4 vCPUs (AMD EPYC).", "r²SCAN relaxations and elastic bands in our DFT code, for a hop into a vacancy, 4 runs (111 atoms): 26 to 162 s each on one H100.", "searches for lower electronic states, and single points in r²SCAN, PBEsol and RPBE, in our DFT code, 8 runs (111 to 112 atoms): 42 to 145 s each on one H100.", "r²SCAN relaxations in our DFT code, of a guest on the host's site, 4 runs (112 atoms): 222 to 569 s each on 8 vCPUs (AMD EPYC 9755, Intel Xeon Platinum 8375C).", "r²SCAN relaxation of an element's crystal in our DFT code, 2 runs (1 atoms): 8 to 11 s each on 8 vCPUs (AMD EPYC).", "PBEsol relaxation of an element's crystal in our DFT code, 2 runs (1 atoms): 7 to 8 s each on 8 vCPUs (AMD EPYC).", "RPBE relaxation of an element's crystal in our DFT code, 2 runs (1 atoms): 8 to 9 s each on 8 vCPUs (AMD EPYC)."]}